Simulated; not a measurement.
{"formula": "Na6VBr6Cl2", "space_group": "Fm-3m", "property": "relaxed structure and formation energy", "method": {"name": "r²SCAN+U+rVV10 (U = 1 eV on V)", "program": "dft", "known_error": "On oxides and halides with a U in our tests, it missed measured formation enthalpies by 0.03 eV per atom and volumes by 2% on average. Its competing phases and elements may have used any of our builds. Put on one zero, their energies agreed within 0.13 meV per atom in nine of ten, but about one magnetic run in fifty ended in another state."}, "notes": ["A learned potential took the relaxation's first steps, and DFT finished it. No distortion of lower symmetry was looked for, except any that an order of spins or orbitals brings, so the crystal may be unstable against one.", "The hull is built from a list of measured and predicted phases of these elements, in the same method. Most of those were relaxed by a learned potential and then loosely by DFT, which in a few left the potential's cell as it was.", "The energies of the metals with a U, and of O₂, F₂ and Cl₂, each have a shift that is fitted to measured formation enthalpies.", "The formation energy is relative to bcc Na, V's fitted energy, solid Br₂ and Cl₂'s fitted energy.", "Our list of phases has no other structure of this formula, so none was compared.", "Its gap is called direct or indirect in the zone of the magnetic cell, which is twice as large as the crystal's primitive cell and folds its bands.", "In our tests on five chlorides and bromides, the gap in r²SCAN with a U was up to 1.5 eV too narrow.", "r²SCAN+U+rVV10 can choose the wrong magnetic order, or give one to a crystal that really has none."], "caution": "Some of these results are doubtful; see the notes after them.", "values": {"formation_energy_eV_per_atom": -1.747, "energy_above_hull_meV_per_atom": 18, "band_gap_eV": 3.23, "gap_is_direct": true, "least_direct_gap_eV": 3.23, "density_g_per_cm3": 3.22, "volume_Å3_per_atom": 25.4, "magnetic_order": "antiferromagnetic", "kind_of_order_is_decided_in_this_method": false, "net_moment_μB_per_formula_unit": 0.0, "dimensions_of_bonding": 3, "is_polar": false, "nearest_neighbours_Å": {"V–Br": 2.68, "Na–Cl": 2.88}, "neighbours": {"Na": "2 Cl at 2.88 Å and 4 Br at 2.88 Å [NaCl₂Br₄ octahedron, angles 82 to 98°]", "V": "6 Br at 2.68 Å [VBr₆ octahedron]", "Br": "1 V at 2.68 Å and 4 Na at 2.88 Å", "Cl": "6 Na at 2.88 Å"}, "lowest_mixture_of_other_formulas": [{"formula": "NaBr", "space_group": "Fm-3m", "share_of_atoms": 0.8, "formation_energy_eV_per_atom": -1.8, "structure_is_from": "the Materials Project"}, {"formula": "VCl2", "space_group": "P-3m1", "share_of_atoms": 0.2, "formation_energy_eV_per_atom": -1.623, "structure_is_from": "the Materials Project"}], "energy_above_that_mixture_meV_per_atom": 18}, "structure": {"cell": {"a": 11.509}, "sites": [["Na", "24d", 0, 0.25, 0.25], ["V", "4a", 0, 0, 0], ["Br", "24e", 0.233, 0, 0], ["Cl", "8c", 0.25, 0.25, 0.25]], "relaxed_in": "r²SCAN+U+rVV10 (U = 1 eV on V)", "before_relaxation": {"source": "a calculated one, made by putting other elements into a structure from the Materials Project or the Crystallography Open Database and relaxing it with the learned potential PET-OMat", "space_group": "Fm-3m", "cell": {"a": 11.793}, "sites": [["Na", "24d", 0, 0.25, 0.25], ["V", "4a", 0, 0, 0], ["Br", "24e", 0.2265, 0, 0], ["Cl", "8c", 0.25, 0.25, 0.25]]}}, "notes_on_the_results": {"notes": ["Through its 4 Br and 2 Cl, Na shares edges with 8 Na and 2 V, and corners with 6 Na (Na–Br/Cl–Na 172 to 180°). Through its 6 Br, V shares edges with 12 Na.", "The magnetic order is undecided, since the lowest states are too close to rank with confidence. The spins lie 8.1 Å or more apart and hardly couple, so they would be paramagnetic at all but the lowest temperatures.", "The gap depends on the order: in r²SCAN+U+rVV10 and on the same k-points, another state, with a net moment of 3.0 μB per formula unit, has a gap that is 0.08 eV narrower.", "Occupations of the d shells' natural orbitals, out of 1 for each spin, with U = 1 eV on V: V, majority 0.99 × 3, 0.16 × 2 and minority 0.12 × 2, 0.03 × 3."]}, "run_times": {"relaxation_and_ground_state": ["The learned potential PET-OMat, first guess at the structure, which DFT may not use (15 atoms): 8 s on 4 vCPUs (AMD EPYC).", "r²SCAN+U+rVV10 single point, 5 runs (15 atoms, spin-polarised): from 16 s (3×3×3 k-mesh) to 25 s (128 k-points) on 4 vCPUs (Intel Xeon), summing to 97 s.", "r²SCAN+U+rVV10 single point, 3 runs (30 atoms, spin-polarised): from 10 s (16 k-points, light settings) to 24 s (64 k-points) on 16 vCPUs (Intel Xeon), summing to 44 s.", "r²SCAN+U+rVV10 relaxation (15 atoms, 3×3×3 k-mesh, spin-polarised, 5 steps): 9 s on 16 vCPUs (Intel Xeon).", "r²SCAN+U+rVV10 single point (15 atoms, 3×3×3 k-mesh, light settings): 32 s on 4 vCPUs (Intel Xeon).", "r²SCAN+U+rVV10 single point with band energies, 2 runs (30 atoms, 64 k-points, spin-polarised): 36 s (bands at 26 k-points) and 43 s (bands at 11 k-points) on 16 vCPUs (Intel Xeon).", "Together these used 44 vCPU-minutes."]}}